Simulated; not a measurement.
{"formula": "RhPt5", "space_group": "Cmmm", "property": "magnetic ground state among collinear orders", "method": {"name": "r²SCAN", "program": "dft", "known_error": "On metals with no moment on V to Ni or in an f shell in our tests, it told rightly whether a magnet has a net moment or is an antiferromagnet in 4 of 7, gave moments to 7 of 18 that have no magnetic order, and made weak magnets' moments several times too large. Its competing phases and elements may have used any of our builds. Put on one zero, their energies agreed within 0.13 meV per atom in nine of ten, but about one magnetic run in fifty ended in another state."}, "notes": ["The moments are spins alone, and a site's is that within a sphere whose radius is about 0.4 of its atom's shortest bond.", "A label such as Pt1 counts that element's sites, in the structure's order.", "The values with spin–orbit coupling rest on a further run, with no atom moved and the spins started along c. All the others leave it out.", "The magnetic orders were compared without spin–orbit coupling, which is strong on Rh, and can change which is lowest.", "r²SCAN can give a metal moments that are too large, or that the real one lacks, and can choose the wrong order."], "caution": "Some of these results are doubtful; see the notes after them.", "values": {"magnetic_order": "ferromagnetic", "kind_of_order_is_decided_in_this_method": true, "net_moment_μB_per_formula_unit": 3.27, "magnetisation_T": 0.42, "site_moments_μB": {"Rh": 1.11, "Pt1": 0.49, "Pt2": 0.42, "Pt3": 0.46}, "spin_polarisation_at_fermi_level_percent": -16, "with_spin_orbit": {"sizes_of_spin_moments_μB": {"Rh": 0.9, "Pt": 0.35}, "net_spin_moment_μB_per_formula_unit": 2.56}, "without_it_on_the_same_k_points": {"sizes_of_spin_moments_μB": {"Rh": 1.07, "Pt": 0.44}, "net_spin_moment_μB_per_formula_unit": 3.18}, "list_of_orders": [{"order": "parallel spins", "energy_meV_per_magnetic_atom": 0}, {"order": "spins opposed in all of the Pt2–Pt2 pairs at 2.82 Å and none of the Rh–Rh pairs at 3.92 Å (0.2 μB on only 3/5 of the Pt)", "energy_meV_per_magnetic_atom": 33}, {"order": "spins opposed in half of the Rh–Rh pairs at 3.92 Å (0.7 μB on Rh and no moment on Pt)", "energy_meV_per_magnetic_atom": 54}]}, "structure": {"cell": {"a": 3.921, "b": 11.816, "c": 3.918}, "sites": [["Rh", "2a", 0, 0, 0], ["Pt", "2c", 0.5, 0, 0.5], ["Pt", "4i", 0, 0.3362, 0], ["Pt", "4j", 0, 0.1657, 0.5]], "relaxed_in": "r²SCAN", "starting_structure": "a calculated one from the Alexandria database"}, "ground_state": {"method": "r²SCAN", "program": "dft", "energy_above_hull_meV_per_atom": 3}, "notes_on_the_results": {"notes": ["By their coarse meshes of k-points, the list's energies can be several meV off.", "The polarisation is averaged over about 0.1 eV, and is negative since it favours the minority spin.", "This is the lowest state found from 29 collinear starts. The list's distances and energies, per Rh, are from rougher runs with fewer k-points, on the structure relaxed from parallel spins. With the two compared states relaxed and with the full k-points, the best other state lies 19.3 meV per Rh higher. The list leaves out the state without moments, which lies at +65."]}}